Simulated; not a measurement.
{"material": "amorphous As₃₀Ge₁₈Te₅₂", "nominal_atomic_percent": {"As": 30.0, "Ge": 18.0, "Te": 52.0}, "how_its_cells_were_made": "A learned potential (a NEP) cooled 6 melts of about 100 atoms (starting temperature 1200 K) at 0.7 K/ps, under 0.3 GPa, and another, PET-MAD, annealed them. VASP, in r²SCAN+rVV10 without spin, then relaxed each glass's atoms and volume at 0 K. The melts were cooled under a load, which was chosen to bring six trial glasses near their measured densities. So fast a quench leaves more disorder than a real glass has, and the composition may really crystallise or unmix.", "cell": "Number 2 of 6. One cell's values scatter about the glass's.", "atoms_in_the_cell": {"As": 30, "Ge": 18, "Te": 52}, "structure": {"method": "A learned potential's quench, last relaxed in r²SCAN+rVV10 by our DFT code.", "cubic_cell_side_angstrom": 14.844, "positions_angstrom": {"As": [[10.72, 9.32, 7.57], [14.05, 12.73, 9.1], [0.54, 8.76, 8.24], [2.14, 7.66, 6.71], [10.63, 7.65, 9.37], [1.88, 9.61, 12.46], [2.26, 5.37, 0.4], [9.16, 5.99, 8.3], [7.7, 1.3, 0.08], [12.59, 0.91, 6.55], [8.75, 2.19, 4.04], [5.85, 13.99, 8.36], [10.11, 9.25, 0.94], [2.71, 0.89, 4.81], [1.46, 7.69, 0.79], [7.88, 7.7, 7.06], [4.35, 8.64, 7.1], [1.0, 12.48, 10.79], [8.24, 11.61, 6.72], [1.59, 1.93, 6.8], [11.11, 5.59, 12.12], [12.01, 3.43, 11.26], [5.06, 3.24, 9.86], [3.51, 0.02, 13.81], [0.51, 4.03, 6.04], [8.12, 10.8, 0.89], [14.8, 0.04, 7.08], [5.08, 2.72, 7.43], [8.38, 9.73, 8.34], [2.19, 11.71, 13.71]], "Ge": [[3.03, 4.32, 5.49], [10.28, 14.68, 8.94], [6.88, 0.97, 7.05], [5.73, 6.64, 7.62], [12.74, 6.42, 9.03], [4.44, 11.37, 14.7], [9.96, 8.45, 5.22], [12.83, 1.07, 4.12], [3.93, 8.29, 12.93], [0.94, 14.01, 4.97], [8.09, 11.14, 13.32], [12.5, 5.85, 14.23], [0.73, 0.79, 11.51], [14.25, 4.3, 11.74], [3.24, 6.44, 4.01], [6.38, 2.67, 13.34], [11.49, 11.29, 1.36], [9.62, 4.45, 13.72]], "Te": [[4.52, 0.23, 1.4], [7.2, 0.11, 4.58], [1.33, 3.11, 10.56], [9.85, 1.85, 13.5], [10.6, 5.07, 6.18], [3.22, 5.8, 12.8], [0.92, 0.4, 14.1], [13.21, 14.76, 10.77], [2.03, 11.63, 5.18], [10.58, 5.42, 1.08], [7.57, 3.21, 1.91], [7.02, 1.91, 10.9], [0.62, 11.21, 0.92], [9.07, 2.01, 7.89], [13.23, 10.56, 10.5], [5.47, 8.64, 10.81], [10.64, 11.5, 10.29], [11.21, 13.55, 6.61], [10.77, 1.38, 2.57], [4.48, 5.63, 1.84], [13.17, 12.17, 14.38], [6.23, 5.83, 10.11], [8.36, 8.72, 12.3], [1.88, 2.13, 2.69], [14.1, 13.97, 2.98], [4.9, 8.47, 4.55], [13.61, 7.34, 6.81], [14.42, 6.82, 10.97], [2.7, 14.42, 10.33], [4.69, 12.41, 2.25], [13.84, 8.06, 14.69], [5.88, 12.41, 12.73], [2.51, 5.41, 7.98], [6.39, 4.61, 6.09], [14.69, 10.8, 6.69], [14.17, 3.85, 14.29], [10.94, 9.01, 13.31], [8.57, 10.49, 4.37], [12.04, 8.22, 3.59], [9.47, 13.01, 1.42], [5.05, 8.91, 0.36], [14.32, 3.26, 3.61], [7.09, 5.16, 13.59], [12.37, 3.87, 8.7], [8.95, 6.13, 4.23], [3.86, 2.61, 13.87], [0.87, 7.26, 3.28], [12.87, 10.84, 3.55], [2.68, 10.54, 10.11], [8.0, 13.36, 9.7], [5.69, 12.13, 6.52], [10.14, 12.77, 12.74]]}}, "density": {"method": "The volume that VASP's r²SCAN+rVV10 gave after the learned potential's quench.", "known_error": "It was about 4% under the measured density in 32 chalcogenide glasses and films.", "g_per_cm3": 5.17}, "thermal_conductivity": {"method": "Calculated by the harmonic theory of Allen and Feldman, in r²SCAN+rVV10 without spin, by our plane-wave PAW DFT code. That relaxed the cell's atoms again at its volume, to 0.003 eV/Å, and found its force constants by perturbation theory, at 300 eV and Γ. They were interpolated to 4×4×4 wavevectors. The long-ranged forces of the Born charges are left out in this cell, where the filled and empty levels at that k-point, which may be a defect's, lie within 0.5 eV, and the levels there are smeared by 0.05 eV. A mode's diffusivity sums its couplings to the others by the heat flux, and we gave that sum's delta function a Gaussian's standard deviation of 0.32 meV, which is four spacings of the lower half of the modes. The modes have Bose–Einstein statistics, and the structure is frozen at every temperature. Anharmonicity, the long free paths of sound waves, any electrons' heat and a film's interfaces are left out.", "known_error": "It usually reads low, and it failed its check on changes. For about 35 chalcogenide glasses and films at room temperature, it gave a median of about 0.75 of the measured value, and 0.6 to 1.15 for eight in ten. Most bulk selenides read about 0.7, as did Ge₂Sb₂Te₅, the best-measured film, while one laboratory's films and two Te-rich glasses mostly read high. It followed the changes among bulk Ge–Ga–Se glasses, but among like tellurides it did worse than assuming none. Other temperatures are unchecked, and many such glasses soften or crystallise below 600 K.", "at_300_k_w_per_m_k": 0.119, "along_x_y_and_z_at_300_k_w_per_m_k": [0.132, 0.123, 0.101], "by_temperature_w_per_m_k": {"100 K": 0.112, "150 K": 0.116, "200 K": 0.117, "250 K": 0.118, "300 K": 0.119, "400 K": 0.119, "500 K": 0.119, "600 K": 0.12}}, "run_times": ["r²SCAN+rVV10 relaxation, perturbation theory and Allen–Feldman sums in our DFT code (100 atoms): 2,658 s on 16 vCPUs (AMD EPYC)."]}